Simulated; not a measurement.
{"formula": "K3Ca2UO6", "space_group": "C2/m", "property": "phonon spectrum", "method": {"name": "harmonic phonons by finite displacements in r²SCAN+U", "program": "The DFT code for the forces and phonopy 4.13 for the interpolation, with our own scripts for the force constants and sums", "known_error": "In our tests of r²SCAN on magnetic insulators, mostly with a U, the highest optical frequency at Γ, without any longitudinal shift, was typically 1% from the measured one and at worst 35% (17 crystals), and the entropy, which lacks the spins' part, up to 22% too low (4)."}, "notes": ["The force constants are from frozen waves at 6 distinct wavevectors, on a superlattice that is at least 12 Å across.", "The LO–TO splitting is from Born charges and ε∞ found by perturbation theory with PBEsol+U, on the crystal as relaxed in PBEsol+U, with a U of 4 eV on uranium, so the longitudinal modes and the highest frequency are less sure than the rest.", "The sums over the modes are given whether or not the crystal survives to each temperature, and leave out anharmonicity, thermal expansion and the spins' part.", "An instability between the calculated wavevectors could be missed, as could a weak one to a uniform strain.", "The Debye temperature is that of a Debye spectrum with the same mean frequency, and can lie far from the usual one, which rests on the sound waves.", "The dispersion's lines are in the reciprocal axes of the conventional cell, and run from Γ up to the wave that doubles the primitive cell. A point with * is interpolated, which is least sure for the lowest branches, and can make a real mode imaginary. At ζ = 0 the longitudinal modes have their shift for that direction.", "Wavevectors q are in the reciprocal axes of the conventional cell. After ≡ comes the shortest equivalent one.", "The vibrations are calculated without spin–orbit coupling, which can shift them with such heavy atoms.", "The remaining notes are on the crystal's structure and ground state.", "The ground state's moments on uranium are the spins alone, without the orbital moments that spin–orbit coupling brings. The real moments on uranium, and their order, may be quite different, or they may vanish.", "In our tests on UO₂, CeO₂ and CeF₃, the gap in r²SCAN+U was about 1 to 3 eV too narrow (against the measured gaps in Chen and Kaltsoyannis, J. Phys. Chem. C 126, 11426, 2022; Lukens et al., Chemical Science, 2023; and Itoh et al., Journal of Luminescence, 2009).", "With spin–orbit coupling a gap in r²SCAN+U is usually too narrow, so it needn't be nearer the real one than the gap without.", "r²SCAN+U can choose the wrong magnetic order, or give one to a crystal that really has none."], "caution": "The crystal's structure or ground state is in some doubt; see the notes after the results.", "values": {"has_imaginary_modes": false, "highest_frequency_cm-1": 622, "optical_frequencies_at_gamma_cm-1": [92, 109, 118, 134, 147, 155, 160, 162, 174, 192, 218, 243, 246, 256, 258, 266, 268, 271, 289, 297, 298, 302, 309, 344, 352, 371, 376, 378, 407, 410, 413, 434, 607], "frequencies_at_zone_boundary_cm-1": {"q = (0, 0, 1/2)": [53, 55, 82, 93, 97, 133, 143, 143, 146, 165, 167, 179, 191, 202, 244, 245, 257, 257, 266, 267, 272, 293, 295, 300, 311, 312, 343, 352, 370, 377, 378, 407, 410, 423, 552, 608], "q = (1, 0, 0) ≡ (0, 1, 0)": [70, 84, 101, 101, 111, 118, 127, 133, 148, 152, 160, 194, 197, 199, 203, 219, 250, 260, 266, 266, 275, 292, 303, 311, 312, 314, 334, 349, 378, 393, 396, 406, 419, 461, 529, 619], "q = (1/2, 1/2, 0)": [77, 89, 91, 107, 118, 118, 127, 144, 146, 166, 170, 173, 194, 196, 199, 222, 252, 257, 265, 270, 276, 300, 302, 303, 315, 318, 337, 344, 370, 375, 414, 418, 422, 461, 520, 617], "q = (1/2, 1/2, 1/2)": [80, 92, 102, 104, 113, 115, 124, 129, 144, 163, 167, 177, 187, 193, 205, 223, 253, 258, 265, 269, 275, 295, 299, 303, 315, 318, 334, 342, 371, 373, 410, 433, 437, 462, 499, 618], "q = (1, 0, 1/2) ≡ (0, 1, 1/2)": [87, 93, 101, 110, 110, 118, 122, 149, 149, 167, 168, 180, 183, 188, 193, 221, 256, 259, 266, 267, 277, 297, 297, 304, 313, 323, 331, 348, 360, 371, 420, 435, 451, 464, 480, 615]}, "dispersion_cm-1": {"(ζ, 0, 0)": {"ζ = 0": [0, 0, 0, 97, 109, 119, 134, 147, 155, 160, 162, 174, 192, 219, 243, 251, 256, 258, 266, 268, 271, 290, 297, 299, 309, 344, 352, 357, 371, 376, 378, 410, 413, 432, 559, 607], "ζ = 1/2*": [77, 87, 93, 111, 115, 117, 128, 143, 146, 159, 167, 179, 190, 198, 198, 230, 254, 259, 264, 265, 272, 303, 304, 308, 312, 313, 335, 354, 378, 380, 393, 402, 433, 466, 522, 617], "ζ = 1": [70, 84, 101, 101, 111, 118, 127, 133, 148, 152, 160, 194, 197, 199, 203, 219, 250, 260, 266, 266, 275, 292, 303, 311, 312, 314, 334, 349, 378, 393, 396, 406, 419, 461, 529, 619]}, "(0, ζ, 0)": {"ζ = 0": [0, 0, 0, 92, 113, 118, 134, 147, 155, 160, 162, 174, 192, 218, 246, 248, 256, 258, 266, 268, 271, 289, 298, 302, 305, 344, 352, 362, 371, 376, 378, 407, 413, 434, 561, 607], "ζ = 1/2*": [40, 51, 85, 95, 111, 126, 131, 133, 143, 160, 162, 183, 199, 211, 220, 221, 264, 264, 266, 267, 275, 288, 304, 306, 307, 324, 341, 356, 368, 381, 405, 411, 425, 431, 545, 614], "ζ = 1": [70, 84, 101, 101, 111, 118, 127, 133, 148, 152, 160, 194, 197, 199, 203, 219, 250, 260, 266, 266, 275, 292, 303, 311, 312, 314, 334, 349, 378, 393, 396, 406, 419, 461, 529, 619]}, "(0, 0, ζ)": {"ζ = 0": [0, 0, 0, 93, 109, 123, 134, 147, 155, 161, 162, 174, 192, 243, 244, 249, 256, 258, 266, 268, 271, 289, 297, 301, 309, 316, 344, 352, 371, 376, 378, 407, 410, 413, 549, 607], "ζ = 1/4*": [35, 36, 69, 89, 102, 126, 138, 145, 148, 162, 166, 176, 191, 229, 244, 245, 257, 257, 266, 268, 271, 292, 297, 302, 305, 313, 348, 349, 373, 374, 378, 408, 408, 418, 550, 607], "ζ = 1/2": [53, 55, 82, 93, 97, 133, 143, 143, 146, 165, 167, 179, 191, 202, 244, 245, 257, 257, 266, 267, 272, 293, 295, 300, 311, 312, 343, 352, 370, 377, 378, 407, 410, 423, 552, 608]}}, "density_of_states": {"bin_width_cm-1": 40, "percent_of_modes": [0, 3, 12, 10, 13, 5, 14, 13, 6, 7, 7, 3, 2, 1, 0, 3]}, "mean_frequency_cm-1": 262, "mean_frequency_by_element_cm-1": {"K": 144, "Ca": 232, "U": 150, "O": 350}, "debye_temperature_of_the_mean_frequency_K": 503, "widest_gap_cm-1": 46, "branch_groups": [{"branches": 21, "range_cm-1": [0, 278], "kinetic_energy_percent": {"K": 42, "Ca": 25, "O": 20, "U": 12}}, {"branches": 14, "range_cm-1": [288, 561], "kinetic_energy_percent": {"O": 91}}, {"branches": 1, "range_cm-1": [607, 622], "kinetic_energy_percent": {"O": 98}}], "zero_point_energy_meV_per_atom": 48.8, "vibrational_free_energy_meV_per_atom": {"50 K": 49, "100 K": 47, "200 K": 35, "298 K": 14, "600 K": -90, "1000 K": -286}, "vibrational_entropy_J_per_K_mol_atoms": {"50 K": 1.6, "100 K": 6.3, "200 K": 16.4, "298 K": 24.4, "600 K": 40.5, "1000 K": 52.9}, "isochoric_heat_capacity_J_per_K_mol_atoms": {"50 K": 3.8, "100 K": 10.5, "200 K": 18.4, "298 K": 21.4, "600 K": 24.0, "1000 K": 24.6}, "isochoric_specific_heat_at_298_K_J_per_g_K": 0.484, "mean_on_site_force_constant_N_per_m": {"K": 53, "Ca": 141, "U": 497, "O": 126}, "rms_displacement_along_one_axis_at_298_K_Å": {"K": 0.111, "Ca": 0.079, "U": 0.063, "O": 0.087}, "rms_displacement_along_one_axis_at_0_K_Å": {"K": 0.057, "Ca": 0.046, "U": 0.026, "O": 0.059}, "rms_displacement_by_axis_at_298_K_Å": {"K": {"a": 0.119, "b": 0.114, "c": 0.104}, "Ca": {"a": 0.073, "b": 0.072, "c": 0.088}, "U": {"a": 0.06, "b": 0.059, "c": 0.069}, "O": {"a": 0.086, "b": 0.085, "c": 0.089}}}, "structure": {"cell": {"a": 6.022, "b": 10.425, "c": 6.484, "beta": 108.01}, "sites": [["K", "2a", 0, 0, 0], ["K", "4g", 0, 0.3275, 0], ["Ca", "4h", 0, 0.1664, 0.5], ["U", "2d", 0, 0.5, 0.5], ["O", "4i", 0.2578, 0, 0.6895], ["O", "8j", 0.2163, 0.3468, 0.689]], "relaxed_in": "r²SCAN+U (U = 1 eV on uranium)", "starting_structure": "a calculated one from the Alexandria database"}, "ground_state": {"method": "r²SCAN+U", "program": "dft", "energy_above_hull_meV_per_atom": 0, "magnetic_order": "ferromagnetic", "kind_of_order_is_decided_in_this_method": false}, "notes_on_the_results": {"notes": ["The optical frequencies at Γ are without the shift of the longitudinal modes, which takes none above the highest.", "The zone's boundary is listed only where a wave doubles the cell. The softest mode there has 61% of its kinetic energy on U, 19% on Ca and 19% on O, and moves the atoms mostly along b.", "The forces are those of its calculated ferromagnetic order at 0 K.", "The remaining notes are on the crystal's structure and ground state.", "The magnetic order is undecided, since the lowest states are too close to rank with confidence."]}, "run_times": {"this_property": ["r²SCAN+U single point, 99 runs (spin-polarised): from 26 s (12 atoms, 128 k-points) to 4.0 min (24 atoms, 64 k-points) on 16 vCPUs, summing to 3.4 h.", "PBEsol+U single point, 5 runs (12 atoms, spin-polarised): from 12 s (30 k-points, light settings) to 82 s (192 k-points) on 4 vCPUs (Intel Xeon), summing to 2.8 min.", "PBEsol+U search for the lowest filling of the orbitals, 2 runs (12 atoms, 18 k-points, spin-polarised, light settings): 9 to 88 s each on 4 vCPUs (Intel Xeon).", "PBEsol+U relaxation (12 atoms, 48 k-points, spin-polarised, 6 steps): 2.0 min on 4 vCPUs (Intel Xeon).", "PBEsol+U single point with band energies, 3 runs (12 atoms, 192 k-points, spin-polarised): from 6 s (bands at 15 k-points) to 25 s (bands at 84 k-points) on 16 vCPUs, summing to 51 s.", "PBEsol+U DFPT permittivity and Born charges with their ground state (12 atoms, 60 k-points, 240-point k-mesh for the field's response in a reduced basis, 400-point k-mesh for the sum of the electric susceptibility, spin-polarised): 3.8 min on 16 vCPUs (Intel Xeon).", "phonopy, phonon spectrum and thermal properties from given force constants (12 atoms): 4 s on 4 vCPUs (AMD EPYC).", "phonopy, phonon density of states from given force constants (12 atoms): 3 s on 4 vCPUs (AMD EPYC).", "phonopy, phonon dispersion from given force constants (12 atoms): 3 s on 4 vCPUs (AMD EPYC).", "Together these used 56 vCPU-hours."]}}